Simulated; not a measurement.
{"formula": "CaFe2AsP", "space_group": "I4mm", "property": "magnetic ground state among collinear orders", "method": {"name": "r²SCAN", "program": "dft", "known_error": "On metals of V to Ni other than oxides and halides in our tests, it told rightly whether a magnet has a net moment or is an antiferromagnet in 82 of 96, made strong magnets' net moments 14% too large on average, and gave moments to 13 of 22 that have no magnetic order. Its competing phases and elements may have used any of our builds. Put on one zero, their energies agreed within 0.13 meV per atom in nine of ten, but about one magnetic run in fifty ended in another state."}, "notes": ["The moments are spins alone, and a site's is that within a sphere whose radius is about 0.4 of its atom's shortest bond.", "r²SCAN puts the magnetic metals Cr, Fe and Co too low in energy beside many of their compounds, so one that has been made can seem unstable, most of all where that element is among its competing phases.", "Plain r²SCAN's moments in the antiferromagnetic metals that we tested were about right where the measured ones are large, but 1 to 2 μB too high where those are about 2 μB or less. Plain r²SCAN also gives moments, small or large, to many metals that have no magnetic order.", "In square sheets of Fe in tetrahedra, r²SCAN gives moments that are too large, and often a gap. Real crystals with such sheets are mostly metals, with smaller moments or, as in FeSe and LiFeAs, no magnetic order."], "caution": "Some of these results are doubtful; see the notes after them.", "structure": {"cell": {"a": 3.843, "c": 11.767}, "sites": [["Ca", "2a", 0, 0, 0], ["Fe", "4b", 0, 0.5, 0.239], ["As", "2a", 0, 0, 0.3621], ["P", "2a", 0, 0, 0.6343]], "relaxed_in": "r²SCAN", "starting_structure": "a calculated one from the Open Quantum Materials Database"}, "values": {"magnetic_order": "antiferromagnetic", "kind_of_order_is_decided_in_this_method": true, "net_moment_μB_per_formula_unit": 0.0, "site_moments_μB": {"Fe": [2.55, -2.55]}, "list_of_orders": [{"order": "the ground state's order (spins opposed in half of the Fe–Fe pairs at 2.72 Å and all at 5.88 Å)", "energy_meV_per_magnetic_atom": -197}, {"order": "spins opposed in half of the Fe–Fe pairs at 2.72 Å and none at 5.88 Å", "energy_meV_per_magnetic_atom": -178}, {"order": "parallel spins", "energy_meV_per_magnetic_atom": 0}, {"order": "spins opposed in all of the Fe–Fe pairs at 2.72 Å and all at 5.88 Å", "energy_meV_per_magnetic_atom": 4.7}]}, "ground_state": {"method": "r²SCAN", "program": "dft", "energy_above_hull_meV_per_atom": 47}, "notes_on_the_results": {"notes": ["By their coarse meshes of k-points, the list's energies can be several meV off.", "Spins are opposed in half of the Fe–Fe pairs at 2.72 Å and in all at 3.84 Å.", "This is the lowest state found from 20 collinear starts. The list's distances and energies, per Fe, are from rougher runs with fewer k-points, on one structure close to the final one. With the two compared states relaxed and with the full k-points, this state lies 149 meV per Fe below parallel spins. The list leaves out further states, from +12.9 up.", "In its magnetic order, a distortion strains the crystal by up to 1.8%, which is averaged out in the structure that is given."]}}